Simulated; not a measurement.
{"material": "K(110) on TiAl-ended Ti₃AlN(001) (antiperovskite structure)", "family": "metal films on conducting carbides and nitrides", "design": {"metal": "K(110)", "substrate": "Ti3AlN(001):TiAl"}, "interface": "K(110) on TiAl-ended Ti₃AlN(001) (antiperovskite structure)", "metal_structure": "bcc", "model": "A clean film on a clean face, at 0 K. It is strained to a common cell with at least six of its atoms to a layer, and never to a smaller one or a multiple of that, even where the two lattices match, so it usually meets the face at many different sites. The work of adhesion is the work to part them, or twice the metal's surface energy if that is less. The contact angle follows from it by the Young–Dupré equation.", "method": "r²SCAN+rVV10 with PAW at 450 eV, in the DFT code. The learned potential PET-MAD searched for the face's reconstruction and the film's placing, and DFT relaxed the lowest that it found, with the ceramic's lower half held and the film's outer layers rigid. There is no dipole correction. Each material's crystal and surface energy, and an insulator's band edges, were calculated once beforehand, and aren't among this design's timed runs.", "check_against_measurements": {"summary": "The work of adhesion was compared with published wetting, mostly read at second hand (Samsonov 1980, Xiao 1996, Nicholas 1998, Frage 2002, and others). Nearly all is of liquid drops, whose works were divided by 0.78, the median ratio of the liquids' measured tensions to the calculated surface energies. Only six pairs on these crystals were scored, too few for a verdict. Changes between Ag, Cu, Co and Ni on TiN were 0.89 J/m² off, against 1.68 for predicting none. The one change of substrate was 2.7 J/m² off, against a single doubtful angle for Co on ZrN, so the least change is supported only for a change of metal. On TiN and TiC, Ag, Cu, Co and Sn came out 0.5 to 1.2 J/m² too high. Pairs that reacted in the laboratory or were disputed were left out, though some are allowed here, such as Co on TiC. The angle was not scored, and the height is unchecked. Those six are all on the rock salt structure. Two that were found later, Cu on Mo₂C and Ag on Ti₂SnC, were missed by 0.1 and 0.2 J/m². The second was calculated to wet fully, so its value is just twice silver's surface energy. The other structures are unchecked, as are films of Sb, Bi and compounds.", "properties": {"work of adhesion": {"bar": "missed, with an error in a change of 1.30 J/m² where at most 0.45 was allowed, on 4 independent changes where 8 were needed", "least_change_taken_as_resolved": "1.5 J/m²"}}}, "warnings": ["This face's ending names its highest atoms, or an ionic crystal's highest cation, which needn't make up its whole outer plane."], "work_of_adhesion_J_per_m2": 0.26, "work_to_part_J_per_m2": 0.78, "work_to_part_before_sides_relax_J_per_m2": 0.8, "work_to_part_by_PET_MAD_J_per_m2": 0.6, "given_back_as_sides_relax_J_per_m2": {"film": 0.01, "ceramic": 0.01}, "contact_angle_degrees": 0, "metal_surface_energy_J_per_m2": 0.13, "ceramic_surface_energy_mean_of_both_faces_J_per_m2": 2.02, "first_layer_above_highest_ceramic_atom_angstrom": 3.22, "first_layer_to_nearest_ceramic_atom": {"K–Ti": {"least_angstrom": 3.38, "mean_angstrom": 3.57, "film_atoms": 7, "film_atoms_near_the_least": 5, "near_means_within_angstrom": 0.35}, "K–Al": {"least_angstrom": 3.7, "mean_angstrom": 3.83, "film_atoms": 7, "film_atoms_near_the_least": 6, "near_means_within_angstrom": 0.35}, "K–N": {"least_angstrom": 5.36, "mean_angstrom": 5.47, "film_atoms": 7, "film_atoms_near_the_least": 7, "near_means_within_angstrom": 0.35}}, "in_the_top_angstrom_of_a_cell_of_the_bare_face": "1 Ti and 1 Al", "area_angstrom2": 134.8, "film_principal_strains": [0.0284, -0.0579], "angle_as_laid_between_film_shortest_in_plane_bond_and_face_shortest_repeat_degrees": 0.0, "k_mesh": [3, 2, 1], "crystals": ["Ti₃AlN is indexed in Pm-3m, with a = 4.105 Å, as DFT relaxed it. It started from the Materials Project's entry mp-10675, which PET-MAD relaxed first."], "structure_relaxed_by_PET_MAD": {"cell_angstrom": [[-8.209, 8.209, 0.0], [-4.105, -12.314, 0.0], [0.0, 0.0, 32.031]], "elements": ["Ti", "Ti", "Ti", "Ti", "Ti", "Ti", "Ti", "Ti", "Al", "Al", "Al", "Al", "Al", "Al", "Al", "Al", "Ti", "Ti", "Ti", "Ti", "Ti", "Ti", "Ti", "Ti", "Ti", "Ti", "Ti", "Ti", "Ti", "Ti", "Ti", "Ti", "N", "N", "N", "N", "N", "N", "N", "N", "Ti", "Ti", "Ti", "Ti", "Ti", "Ti", "Ti", "Ti", "Al", "Al", "Al", "Al", "Al", "Al", "Al", "Al", "Ti", "Ti", "Ti", "Ti", "Ti", "Ti", "Ti", "Ti", "Ti", "Ti", "Ti", "Ti", "Ti", "Ti", "Ti", "Ti", "N", "N", "N", "N", "N", "N", "N", "N", "K", "K", "K", "K", "K", "K", "K", "K", "K", "K", "K", "K", "K", "K", "K", "K", "K", "K", "K", "K", "K", "K", "K", "K", "K", "K", "K", "K"], "positions_angstrom": [[-6.163, -6.144, 11.773], [-6.16, -2.056, 11.747], [-6.161, 2.056, 11.744], [-10.258, -2.064, 11.777], [-2.05, -6.174, 11.799], [-2.056, -2.053, 11.806], [-2.06, 2.069, 11.802], [-6.162, 6.161, 11.754], [-8.203, -4.099, 11.836], [-8.185, -0.007, 11.838], [-8.196, 4.103, 11.832], [-4.098, -8.214, 11.822], [-4.108, -4.114, 11.846], [-4.119, -0.001, 11.857], [-4.118, 4.122, 11.854], [-8.197, 8.213, 11.835], [-6.152, -4.113, 9.776], [-6.151, -0.004, 9.773], [-6.156, 4.106, 9.773], [-10.261, 0.0, 9.786], [-2.053, -4.107, 9.797], [-2.054, -0.003, 9.801], [-6.158, -8.217, 9.791], [-10.264, -4.102, 9.776], [-8.212, -6.159, 9.773], [-8.215, -2.057, 9.77], [-8.217, 2.046, 9.778], [-4.112, -10.266, 9.784], [-4.105, -6.164, 9.783], [-4.103, -2.057, 9.784], [-4.104, 2.05, 9.785], [-8.219, 6.154, 9.781], [-6.158, -6.165, 9.754], [-6.158, -2.059, 9.741], [-6.159, 2.051, 9.74], [-10.266, -2.051, 9.756], [-2.054, -6.158, 9.768], [-2.055, -2.055, 9.771], [-2.056, 2.046, 9.769], [-6.162, 6.159, 9.745], [-6.157, -6.157, 7.698], [-6.157, -2.052, 7.698], [-6.157, 2.052, 7.698], [-10.262, -2.052, 7.698], [-2.052, -6.157, 7.698], [-2.052, -2.052, 7.698], [-2.052, 2.052, 7.698], [-6.157, 6.157, 7.698], [-8.209, -4.105, 7.698], [-8.209, 0.0, 7.698], [-8.209, 4.105, 7.698], [-4.105, -8.209, 7.698], [-4.105, -4.105, 7.698], [-4.105, 0.0, 7.698], [-4.105, 4.105, 7.698], [0.0, 0.0, 7.698], [-6.157, -4.104, 5.819], [-6.157, 0.0, 5.819], [-6.157, 4.105, 5.819], [-10.262, 0.0, 5.819], [-2.052, -4.104, 5.819], [-2.052, 0.0, 5.819], [-6.157, -8.209, 5.819], [-10.262, -4.104, 5.819], [-8.209, -6.157, 5.82], [-8.209, -2.052, 5.82], [-8.209, 2.052, 5.82], [-4.104, -10.262, 5.82], [-4.104, -6.157, 5.82], [-4.104, -2.052, 5.82], [-4.104, 2.052, 5.82], [-8.209, 6.157, 5.82], [-6.156, -6.157, 5.5], [-6.156, -2.052, 5.5], [-6.156, 2.053, 5.5], [-10.261, -2.052, 5.5], [-10.261, 2.053, 5.5], [-2.052, -2.052, 5.5], [-6.156, -10.261, 5.5], [-10.261, -6.157, 5.5], [-9.96, -5.337, 14.977], [-14.205, -3.855, 15.083], [-14.212, -8.363, 15.073], [-14.166, -12.991, 15.021], [-9.994, -10.032, 15.012], [-18.272, -6.608, 14.993], [-14.17, 0.879, 15.019], [-8.058, -3.958, 18.908], [-12.162, -2.188, 18.925], [-12.136, -6.846, 18.907], [-12.159, -11.532, 18.895], [-16.28, -0.466, 18.928], [-16.313, -5.174, 18.955], [-16.292, -9.852, 18.952], [-10.045, -5.551, 22.782], [-14.149, -3.792, 22.782], [-14.149, -8.483, 22.782], [-14.149, -13.174, 22.782], [-10.045, -10.242, 22.782], [-18.254, -6.724, 22.782], [-14.149, 0.899, 22.782], [-7.992, -4.085, 26.531], [-12.097, -2.326, 26.531], [-12.097, -7.017, 26.531], [-12.097, -11.708, 26.531], [-16.202, -0.567, 26.531], [-16.202, -5.258, 26.531], [-16.202, -9.949, 26.531]]}, "structure_relaxed_by_DFT": {"cell_angstrom": [[-8.209, 8.209, 0.0], [-4.105, -12.314, 0.0], [0.0, 0.0, 32.031]], "elements": ["Ti", "Ti", "Ti", "Ti", "Ti", "Ti", "Ti", "Ti", "Al", "Al", "Al", "Al", "Al", "Al", "Al", "Al", "Ti", "Ti", "Ti", "Ti", "Ti", "Ti", "Ti", "Ti", "Ti", "Ti", "Ti", "Ti", "Ti", "Ti", "Ti", "Ti", "N", "N", "N", "N", "N", "N", "N", "N", "Ti", "Ti", "Ti", "Ti", "Ti", "Ti", "Ti", "Ti", "Al", "Al", "Al", "Al", "Al", "Al", "Al", "Al", "Ti", "Ti", "Ti", "Ti", "Ti", "Ti", "Ti", "Ti", "Ti", "Ti", "Ti", "Ti", "Ti", "Ti", "Ti", "Ti", "N", "N", "N", "N", "N", "N", "N", "N", "K", "K", "K", "K", "K", "K", "K", "K", "K", "K", "K", "K", "K", "K", "K", "K", "K", "K", "K", "K", "K", "K", "K", "K", "K", "K", "K", "K"], "positions_angstrom": [[-6.164, -6.126, 11.754], [-6.173, -2.032, 11.73], [-6.175, 2.04, 11.727], [-10.267, -2.081, 11.754], [-2.055, -6.173, 11.76], [-2.057, -2.053, 11.765], [-2.059, 2.072, 11.766], [-6.172, 6.129, 11.743], [-8.207, -4.099, 11.788], [-8.207, -0.001, 11.773], [-8.204, 4.091, 11.776], [-4.102, -8.21, 11.791], [-4.108, -4.098, 11.796], [-4.118, 0.002, 11.805], [-4.113, 4.106, 11.802], [-8.201, 8.203, 11.792], [-6.158, -4.107, 9.742], [-6.158, -0.001, 9.734], [-6.158, 4.105, 9.738], [-10.268, -0.0, 9.743], [-2.058, -4.105, 9.747], [-2.056, -0.001, 9.754], [-6.159, -8.211, 9.752], [-10.265, -4.105, 9.743], [-8.21, -6.157, 9.742], [-8.213, -2.056, 9.732], [-8.214, 2.047, 9.73], [-4.107, -10.265, 9.749], [-4.106, -6.155, 9.748], [-4.104, -2.048, 9.743], [-4.103, 2.054, 9.743], [-8.212, 6.152, 9.742], [-6.158, -6.16, 9.744], [-6.158, -2.054, 9.733], [-6.158, 2.052, 9.732], [-10.264, -2.052, 9.744], [-2.055, -6.157, 9.747], [-2.053, -2.052, 9.749], [-2.053, 2.05, 9.749], [-6.158, 6.158, 9.739], [-6.157, -6.157, 7.698], [-6.157, -2.052, 7.698], [-6.157, 2.052, 7.698], [-10.262, -2.052, 7.698], [-2.052, -6.157, 7.698], [-2.052, -2.052, 7.698], [-2.052, 2.052, 7.698], [-6.157, 6.157, 7.698], [-8.209, -4.105, 7.698], [-8.209, 0.0, 7.698], [-8.209, 4.105, 7.698], [-4.105, -8.209, 7.698], [-4.105, -4.105, 7.698], [-4.105, 0.0, 7.698], [-4.105, 4.105, 7.698], [0.0, 0.0, 7.698], [-6.157, -4.104, 5.819], [-6.157, 0.0, 5.819], [-6.157, 4.105, 5.819], [-10.262, 0.0, 5.819], [-2.052, -4.104, 5.819], [-2.052, 0.0, 5.819], [-6.157, -8.209, 5.819], [-10.262, -4.104, 5.819], [-8.209, -6.157, 5.82], [-8.209, -2.052, 5.82], [-8.209, 2.052, 5.82], [-4.104, -10.262, 5.82], [-4.104, -6.157, 5.82], [-4.104, -2.052, 5.82], [-4.104, 2.052, 5.82], [-8.209, 6.157, 5.82], [-6.156, -6.157, 5.5], [-6.156, -2.052, 5.5], [-6.156, 2.053, 5.5], [-10.261, -2.052, 5.5], [-10.261, 2.053, 5.5], [-2.052, -2.052, 5.5], [-6.156, -10.261, 5.5], [-10.261, -6.157, 5.5], [-9.932, -5.046, 15.037], [-14.21, -3.891, 15.007], [-14.122, -8.34, 15.001], [-14.092, -12.798, 14.989], [-9.952, -9.954, 15.073], [-18.19, -6.809, 15.052], [-14.212, 0.659, 15.027], [-8.044, -3.955, 19.024], [-12.163, -2.196, 18.903], [-12.15, -6.885, 18.924], [-12.15, -11.583, 18.966], [-16.267, -0.424, 19.026], [-16.268, -5.12, 18.978], [-16.27, -9.822, 18.924], [-10.04, -5.547, 22.787], [-14.145, -3.788, 22.787], [-14.145, -8.479, 22.787], [-14.145, -13.17, 22.787], [-10.04, -10.238, 22.787], [-18.25, -6.72, 22.787], [-14.145, 0.903, 22.787], [-7.988, -4.081, 26.536], [-12.093, -2.322, 26.536], [-12.093, -7.013, 26.536], [-12.093, -11.704, 26.536], [-16.198, -0.563, 26.536], [-16.198, -5.254, 26.536], [-16.198, -9.945, 26.536]]}, "work_of_adhesion_is_capped": "The calculated work to part is larger than the metal's own work of cohesion, so the work of adhesion is the latter. The work to part is the interface's, and a margin of under about 0.1 J/m² doesn't settle which would break first.", "run_times": ["search of a film's placings with PET-MAD (108 atoms): 107 s on 16 vCPUs (AMD EPYC).", "r²SCAN+rVV10 relaxation of a slab, 5 runs (28 to 108 atoms): 21 to 281 s each on 16 vCPUs (AMD EPYC, Intel Xeon)."]}